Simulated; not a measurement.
{"formula": "DyVO4", "space_group": "I4_1/amd", "property": "the elastic constants, and the bulk, shear and Young's moduli", "method": {"name": "small strains, starting from the crystal as relaxed in optB86b-vdW", "program": "VASP 6.6.1", "run_in": "optB86b-vdW", "as_run": ["VASP strained the relaxed crystal, in optB86b-vdW."], "in_general": "The cell is strained slightly along each independent direction, its atoms are relaxed, and the elastic constants are read from the stresses, in the ground state's own method and magnetic order. The moduli are Hill's means for a dense polycrystal at 0 K. They say how a perfect crystal gives at first, and nothing of when it yields or breaks. Our DFT code, VASP or ABINIT gives the forces and stresses, and our own scripts fit the constants to them. Outside our DFT code they also relax the atoms, and they correct VASP's stress for its cutoff.", "caveats": ["Our PAW files hold the 4f electrons of Dy in the core, as those of a trivalent ion, so its 4f moments and levels are left out unless a method treats that shell by name."]}, "notes": ["VASP strained the relaxed crystal, in optB86b-vdW."], "caution": "Some of these results are doubtful; see the notes after them.", "values": {"bulk_modulus_in_GPa": 140, "shear_modulus_in_GPa": 51, "Young's_modulus_in_GPa": 137}, "structure": {"origin_choice": 2, "cell": {"a": 7.136, "c": 6.28}, "sites": [["Dy", "4a", 0, 0.75, 0.125], ["V", "4b", 0, 0.25, 0.375], ["O", "16h", 0, 0.0652, 0.2005]], "relaxed_in": "optB86b-vdW", "starting_structure": "a measured one from the Crystallography Open Database"}, "notes_on_the_results": {"notes": ["Elastic constants in GPa (atoms relaxed under strains of about 1%, x along a and y in the plane of a and b): C₁₁ = 257, C₁₂ = 50.4, C₁₃ = 86.4, C₃₃ = 314, C₄₄ = 46.4, C₆₆ = 16.8.", "A polycrystal, by Hill's mean: bulk modulus 140 GPa, shear modulus 51.4 GPa, Young's modulus 137 GPa, Poisson's ratio 0.34. The crystal is so anisotropic that the mean is only a rough guide, since Reuss's and Voigt's bounds put the shear modulus between 40.7 and 62.2 GPa."]}, "run_times": {"this_calculation": ["The learned potential PET-OMat, finite-difference Hessian to precondition DFT's relaxation, 4 runs (12 atoms): 9 to 10 s each on 4 vCPUs (Intel Xeon), summing to 38 s.", "VASP, optB86b-vdW relaxation in a fixed cell for the elastic constants, 4 runs (12 atoms, 5×5×5 k-mesh): from 3.0 min (3 steps) to 5.3 min (4 steps) on 16 vCPUs, summing to 15 min.", "Together these used 4.1 vCPU-hours."]}}